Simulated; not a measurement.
{"formula": "CsAgFe2Br8", "space_group": "P-3", "property": "Bader charges", "method": {"name": "r²SCAN+U+rVV10 (U = 2.5 eV on Fe), with Bader's analysis of the density", "program": "our DFT code", "known_error": "In our tests on over 100 crystals, our DFT code's and VASP's mean charges of an element differed by 0.01 e in the median, and by about 0.3 e at most, in perchlorates, where our DFT code's match a calculation with all the electrons."}, "notes": ["A Bader charge is not an oxidation state: in a salt it's usually smaller, and in an alloy it also counts how the atoms share the space.", "Our own script averages the atoms' charges, and gives any maximum of the density on a bond between two like atoms of a non-metal or metalloid to those atoms.", "The remaining notes are on the crystal's structure and ground state.", "In our tests on five chlorides and bromides, the gap in r²SCAN with a U was up to 1.5 eV too narrow.", "r²SCAN+U+rVV10 can choose the wrong magnetic order, or give one to a crystal that really has none."], "values": {"mean_charges_e": {"Cs": 0.87, "Ag": 0.57, "Fe": 1.4, "Br": -0.53}, "mean_basin_volumes_Å3": {"Cs": 38.8, "Ag": 19.5, "Fe": 12.6, "Br": 36.6}}, "structure": {"cell": {"a": 6.727, "c": 9.605}, "sites": [["Cs", "1a", 0, 0, 0], ["Ag", "1b", 0, 0, 0.5], ["Fe", "2d", "1/3", "2/3", 0.2532], ["Br", "2d", "1/3", "2/3", 0.0084], ["Br", "6g", -0.0054, 0.3356, 0.3262]], "relaxed_in": "r²SCAN+U+rVV10 (U = 2.5 eV on Fe)", "starting_structure": "a calculated one from the Alexandria database"}, "ground_state": {"method": "r²SCAN+U+rVV10", "program": "our DFT code", "energy_above_hull_meV_per_atom": 3, "magnetic_order": "antiferromagnetic"}, "run_times": {"this_property": ["Our DFT code, r²SCAN+U+rVV10 single point with Bader charges (24 atoms, 72 k-points, spin-polarised): 2.1 min on 16 vCPUs (Intel Xeon)."]}}